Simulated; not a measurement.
{"formula": "Sr7H12Br2", "space_group": "P-6", "property": "Pockels effect", "method": {"name": "r²SCAN perturbation theory for χ⁽²⁾, the Raman tensors, the Born charges and the vibrations at Γ, in a clamped cell at 0 K and at low optical frequency", "program": "The DFT code, with our own scripts for combining those by Veithen, Gonze and Ghosez's formula", "known_error": "In our tests on ten bulk crystals with gaps over 1.5 eV in r²SCAN, a main entry was typically 16% from the measured one and 0.6 to 1.3 times it, but three or four times off against films of AlN and GaN, and other entries were rougher."}, "notes": ["r is in Voigt's notation, with x along a and z along c. Symmetry gives the entries that aren't listed, and all change sign in the inverted crystal.", "Each largest value is over all polarisations of the light and directions of the field. The field's sense, which isn't given, is the one that makes r positive, and its parts' signs follow that.", "A field E changes the refractive index n by −n³rE/2.", "The remaining notes are on the crystal's structure and ground state.", "The gap in r²SCAN is typically 20 to 30% too narrow, by our tests."], "structure": {"cell": {"a": 10.047, "c": 4.003}, "sites": [["Sr", "1a", 0, 0, 0], ["Sr", "3j", 0.4079, 0.1001, 0], ["Sr", "3k", 0.1098, 0.7169, 0.5], ["H", "3j", 0.121, 0.2746, 0], ["H", "3j", 0.4236, 0.3622, 0], ["H", "3k", 0.0501, 0.4396, 0.5], ["H", "3k", 0.2135, 0.1088, 0.5], ["Br", "1c", "1/3", "2/3", 0], ["Br", "1f", "2/3", "1/3", 0.5]], "relaxed_in": "r²SCAN", "starting_structure": "a calculated one from the Materials Project"}, "values": {"largest_r_pm_per_V": 0.2, "largest_n3r_pm_per_V": 1.47, "largest_n3r_over_the_permittivity_along_the_field_pm_per_V": 0.15, "of_the_largest_r": {"light_polarised": "along a", "field": "at θ = 90° from z and φ = −20° from x", "electrons_part_pm_per_V": 0.18, "ions_part_pm_per_V": 0.02, "clamped_permittivity_along_the_field": 9.65, "vibrations_that_give_most": [{"frequency_cm-1": 535, "part_pm_per_V": -0.21, "kinetic_energy": "99% on H"}, {"frequency_cm-1": 768, "part_pm_per_V": 0.15, "kinetic_energy": "99% on H"}, {"frequency_cm-1": 949, "part_pm_per_V": 0.07, "kinetic_energy": "99% on H"}]}, "r_pm_per_V": {"r11": -0.19, "r22": -0.07}, "electrons_parts_pm_per_V": {"r11": -0.15, "r22": -0.12}, "ions_parts_pm_per_V": {"r11": -0.04, "r22": 0.06}, "refractive_indices_for_light_polarised": {"across c": 1.948, "along c": 1.927}}, "ground_state": {"method": "r²SCAN", "program": "dft", "energy_above_hull_meV_per_atom": 0, "magnetic_order": "none"}, "notes_on_the_results": {"notes": ["The electrons' response keeps r²SCAN's own gap, which is about 4.3 eV on its k-mesh, though a mesh can miss the band edges. The cell is clamped, as above its acoustic resonances, so the part that a piezoelectric strain adds is left out.", "An assumed error of 0.06 eV/Å² in the force constants could change the largest r by about 0.02 pm/V.", "The product n³r is largest for about the same light and field as r.", "The ratio of n³r to the clamped permittivity along the field is largest for about the same light and field as r."]}, "run_times": {"this_property": ["r²SCAN DFPT Raman tensors and χ⁽²⁾ with their ground state (21 atoms, 16 k-points, 72-point k-mesh for the density and further k-points of its own for the field's response): 52 s on 16 vCPUs (AMD EPYC).", "r²SCAN DFPT Γ-point phonons, permittivity and Born charges with their ground state (21 atoms, 54 k-points, further k-points of its own for the field's response): 44 s on 16 vCPUs (AMD EPYC).", "Together these used 26 vCPU-minutes."]}}